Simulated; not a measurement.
{"material": "amorphous DyLaO₃ on monolayer MoS₂", "family": "amorphous insulators on monolayer channels", "design": {"channel": "MoS2", "host": "Dy", "guest": "La", "share": 0.5, "nitrogen": 0}, "what": "band alignment of amorphous DyLaO₃ and monolayer MoS₂, as the mean of 16 stacks", "method": "A stack is periodic, with one perfect trigonal prismatic sheet of 12 formula units between the two faces of a film of the insulator. The film was melted and quenched alone by the learned potential PET-MAD, with every mass set to 25 u, and four hydrogens on each face, which extra anions balance (two H₂O in an oxide). Restraints kept it within 21 Å, the anions apart, and each hydrogen on an anion near its face. That potential, with D3's dispersion, laid the sheet on the film and set the stack's height. Then r²SCAN+rVV10 relaxed its atoms for up to about eight steps at Γ, and r²SCAN at one other k-point lined up the sheet and the film's middle by the potentials at their atoms. The insulator's edges are medians over 6 cells of the glass alone, which PET-MAD quenched and r²SCAN relaxed. They are from PBE0 with 1/ε∞ of exact exchange, in one snapshot of PET-MAD's zero-point and 300 K vibrations. The sheet is cut from the 2H crystal, as r²SCAN+rVV10 relaxes that. Its edges are the free sheet's in HSE06, each moved as spin–orbit coupling moves r²SCAN's. The code is our DFT code, but for the crystal, the spin–orbit shifts and the glass's ε∞, which are VASP's. The optical permittivity is from r²SCAN in VASP.", "check_against_measurements": {"summary": "This method failed its check, against 20 barriers for holes by photoemission on MoS₂ and WS₂ of one or more layers. A change of insulator was 1.31 eV off (root mean square), where 0.5 was allowed and predicting no change gives 1.28. The values were 1.0 eV off, and the worst, one each of TiO₂ and ZnO, 2.5 eV. Three changes of channel on silica were 0.95 eV off, against 0.57. Six conduction edges by internal photoemission were from 0.4 eV too low to 1.4 eV too high. These figures are from before hydrogen was tethered to the anions in the melt. The channel's gap, which the barrier for electrons subtracts, is unchecked, as are the density, the permittivity and the bonds.", "properties": {}}, "known_limit": "Where our DFT code holds a lanthanide's 4f shell in the core, it uses pslibrary's PAW files with an added f projector. That projector was set by agreement with VASP, so a repeat in VASP isn't wholly independent.", "caveats": ["The barriers rest on the dipoles of the film's faces, which the potential and the assumed amount of hydrogen set, and the standard errors leave that out. The potential feels no long-range field, and nothing keeps a film unpolarised. So a stack's barriers are for the film's middle, between faces whose own can differ by 2 eV. An insulator that is grown on a sheet may meet it quite differently, and its screening of the sheet's gap isn't included.", "A stack has a gap if r²SCAN gives it over 0.3 eV at its one k-point. The others are averaged in, and the mean is unsound if they are the majority.", "The learned potential treated Dy as Y. DFT has Dy with its 4f shell in the core, so the edges leave out any 4f levels.", "By our own rule, a cell is partly crystallised if its cations' strongest Bragg peak is over half a perfect crystal's. Glassy ones have 0.15 to 0.4 of it, and some lie between.", "The hybrid's gaps of these glasses can miss those of real films by about 2 eV either way. Silica's is 9.9 eV against a measured 8.9 (Afanas'ev and Stesmans, 2000).", "The quick quench leaves defects in some films, such as molecules of water, or silicon with under four anions."], "percent_of_stacks_with_a_gap": 100.0, "channel_gap_ev": 2.088, "values": {"electron_barrier_ev": 3.378, "hole_barrier_ev": -0.187, "insulator_gap_ev": 5.279, "density_g_cm3": 6.925, "optical_permittivity": 3.981}, "standard_errors_of_sampling": {"electron_barrier_ev": 0.087, "hole_barrier_ev": 0.098, "insulator_gap_ev": 0.051, "density_g_cm3": 0.069, "optical_permittivity": 0.038}, "standard_deviation_between_stacks_ev": 0.298, "with_the_glass_edges_from": {"r2scan": {"electron_barrier_ev": 2.756, "hole_barrier_ev": -1.17}, "hse06": {"electron_barrier_ev": 3.089, "hole_barrier_ev": -0.521}, "dielectric_dependent_pbe0_at_rest": {"electron_barrier_ev": 3.427, "hole_barrier_ev": -0.108}}, "partly_crystallised_but_counted_with_the_rest": {"stacks": "4 of 16", "cells_of_the_glass": "0 of 6"}, "estimate_for_four_sheets": {"how": "No such stack was calculated. Four free sheets' edges are placed by the potentials at their outermost sheet's atoms, in the monolayer's line-up. They are from a 6×6 k-mesh, which can widen the gap by about 0.1 eV.", "electron_barrier_ev": 3.386, "hole_barrier_ev": 0.353, "channel_gap_ev": 1.541}, "definitions": "The barrier for holes is the channel's valence edge less the insulator's, and that for electrons is the insulator's conduction edge less the channel's. By our own rule, the glass's valence edge passes over one filled level for every 20 anions, which in oxides usually puts it 0.2 to 0.7 eV under the highest, and with nitrogen can put it further. Its conduction edge passes over up to as many empty levels that are spread over fewer than ten atoms.", "run_times": ["r²SCAN and HSE06 on the channel in our DFT code, 2 runs (3 to 12 atoms): 8 to 30 s each on 16 vCPUs (AMD EPYC, Intel Xeon).", "melt, quench and vibrations of the glass with PET-MAD, 6 runs (95 atoms): 1,650 to 1,878 s each on 4 vCPUs (AMD EPYC).", "r²SCAN relaxation of the glass in our DFT code, 6 runs (95 atoms): 185 to 616 s each on 16 vCPUs (AMD EPYC, Intel Xeon).", "levels of the glass in our DFT code, once with HSE06 and twice with dielectric-dependent PBE0, 6 runs (95 atoms): 263 to 731 s each on 16 vCPUs (AMD EPYC, Intel Xeon).", "melt and quench of the film with PET-MAD, 16 runs (117 atoms): 627 to 2,096 s each on 4 vCPUs (AMD EPYC, Intel Xeon).", "relaxation of the sheet on the film with PET-MAD and D3, 16 runs (153 atoms): 317 to 634 s each on 4 vCPUs (AMD EPYC).", "r²SCAN+rVV10 relaxation of the stack in our DFT code, 16 runs (153 atoms): 85 to 170 s each on 16 vCPUs (AMD EPYC)."]}